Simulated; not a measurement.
{"formula": "MgNb2Co3Bi3", "space_group": "Cc", "property": "effective masses", "method": {"name": "r²SCAN without spin–orbit coupling or phonons, as the bare bands' conductivity masses, averaged over each edge's carriers at 300 K", "program": "The DFT code and BoltzTraP2 26.3.1"}, "notes": ["A carrier's mass is the harmonic mean over directions.", "The distance to the next band is the least at one k-point, among the states within 0.1 eV of the edge.", "Spin–orbit coupling on its heavy atoms can change the masses markedly.", "Coordinates of k are in the reciprocal axes of the conventional cell.", "The remaining notes are on the crystal's structure and ground state.", "r²SCAN puts the magnetic metals Cr, Fe and Co too low in energy beside many of their compounds, so one that has been made can seem unstable, most of all where that element is among its competing phases."], "caution": "Some of these results are doubtful; see the notes after them.", "values": {"electron_mass_mₑ": 1.5, "electron_masses_by_direction_mₑ": {"at 7° from [101]": 1.2, "along b": 1.2, "at 7° from [10−1]": 3.3}, "electron_density_of_states_mass_mₑ": 3.0, "effective_density_of_conduction_states_at_300_K_per_cm3": 1.3e+20, "conduction_bottom_at": "near k = (0.33, 1, −0.33)", "distance_to_the_next_conduction_band_eV": 0.0, "hole_mass_mₑ": 3.6, "hole_masses_by_direction_mₑ": {"at 7° from c": 1.6, "along b": 8.2, "at 7° from the normal to the bc plane": 10}, "hole_density_of_states_mass_mₑ": 7.3, "effective_density_of_valence_states_at_300_K_per_cm3": 5e+20, "valence_top_at": "near k = (0.58, 0, −0.05)", "distance_to_the_next_valence_band_eV": 0.02}, "structure": {"cell": {"a": 7.438, "b": 12.885, "c": 7.434, "beta": 109.5}, "sites": [["Mg", "4a", 0, 0.0861, 0], ["Nb", "4a", 0.0004, 0.2514, 0.4909], ["Nb", "4a", 0.4909, 0.0837, 0.4914], ["Co", "4a", 0.1018, 0.4162, 0.3603], ["Co", "4a", 0.1279, 0.2602, 0.8598], ["Co", "4a", 0.138, 0.0952, 0.385], ["Bi", "4a", 0.2348, 0.0811, 0.75], ["Bi", "4a", 0.2504, 0.254, 0.2387], ["Bi", "4a", 0.2559, 0.4223, 0.7422]], "relaxed_in": "r²SCAN", "starting_structure": "a calculated one from the Open Quantum Materials Database"}, "ground_state": {"method": "r²SCAN", "program": "dft", "energy_above_hull_meV_per_atom": 68, "magnetic_order": "none"}, "notes_on_the_results": {"notes": ["The valence band comes within 0.02 eV of its top at the zone-boundary point k = (0, 1, 0) too.", "HSE06 puts the conduction bottom at zone-boundary point k = (0, 1, 0), so the electrons' masses may differ from these.", "HSE06 puts the valence top at Γ, so the holes' masses may differ from these.", "The remaining notes are on the crystal's structure and ground state.", "Spin–orbit coupling narrows the gap in r²SCAN little, if at all. In our tests on such compounds of Pb, Bi or Po, that gap was typically 20 to 30% narrower than HSE06's, which may itself be too wide."], "on_the_method": {"known_error": "We have no test on bands as narrow as its holes', whose masses depend strongly on the functional, and whose real carriers often hop as small polarons."}}, "run_times": {"this_property": ["r²SCAN single point with band energies, 5 runs (18 atoms, 3×3×3 k-mesh): from 22 s (bands at 55 k-points) to 3.8 min (bands at 320 k-points) on 16 vCPUs, summing to 9.5 min.", "r²SCAN single point with band energies (18 atoms, 3×3×3 k-mesh, bands at 2 k-points): 43 s on 4 vCPUs (Intel Xeon).", "BoltzTraP2, band interpolation and Boltzmann transport (18 atoms, 10 bands, 570 irreducible k-points): 10 s on 4 vCPUs (AMD EPYC).", "Together these used 2.6 vCPU-hours."]}}